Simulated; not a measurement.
{"formula": "Ba2Pd3Ag", "space_group": "R-3m", "property": "optical response and colour of a metal", "method": {"name": "r²SCAN", "program": "dft", "known_error": "In our tests on 21 metals, its reflectance near 633 nm missed the measured one by 4 percentage points in the median, but by 19 to 28 in copper, TiN and AuAl₂, and in an earlier test by 38 in VN."}, "notes": ["The spectrum is that of independent particles, without local fields or spin–orbit coupling. The free electrons' damping isn't calculated, but taken as 0.1 eV. The transitions between bands are smeared by 0.1 eV, and their lifetimes, which would smooth peaks and dips, are left out.", "A reflectance is a flat surface's at normal incidence, and the colour is that of its mirror reflection in daylight. They and ε are means over polarisations. The film is free-standing and has that mean ε, and the sunlight is AM1.5G. The sphere is far smaller than the wavelength, and a value for a range is a mean over photon energy. The dip is the lowest clear local minimum from 390 to 750 nm, and its place is only rough.", "The lowest plasmon is taken as the first energy at which ε₁ rises through zero with an ε₂ under 2, or under 5 if that zero is sharp. The strongest peak of energy loss can lie far higher."], "structure": {"cell": {"a": 5.832, "c": 13.685}, "sites": [["Ba", "6c", 0, 0, 0.3743], ["Pd", "9d", 0.5, 0, 0.5], ["Ag", "3a", 0, 0, 0]], "relaxed_in": "r²SCAN", "starting_structure": "a calculated one from the Alexandria database"}, "values": {"unscreened_plasma_energy_of_free_electrons_eV": 3.43, "least_unscreened_plasma_energy_over_polarisations_eV": 3.29, "polarisation_of_plasmon_and_onset": "along c", "lowest_plasmon_eV": 7.85, "interband_onset_eV": null, "reflectance_percent": {"450 nm": 48, "550 nm": 42, "633 nm": 49, "650 nm": 49}, "permittivity_at_633_nm": {"ε1": 1.1, "ε2": 16}, "dip_in_reflectance": {"wavelength_nm": 560, "reflectance_percent": 42}, "interband_ε2": {"0.5 eV": 18, "0.75 eV": 18, "1 eV": 27, "1.25 eV": 21, "1.5 eV": 16, "2 eV": 15, "3 eV": 13, "5 eV": 5.4}, "colour_CIELAB": {"L*": 73, "a*": 3, "b*": -4, "C*": 5}, "sunlight_absorbed_by_an_opaque_piece_percent": 50, "daylight_through_a_10_nm_film_percent": 31, "width_of_hyperbolic_range_eV": 0.0, "absorption_of_a_small_sphere_in_water_um2_per_um3": {"400 to 700 nm": 16, "700 to 1350 nm": 6.4}, "mean_interband_ε2_from_800_to_2500_nm": 21}, "ground_state": {"method": "r²SCAN", "program": "dft", "energy_above_hull_meV_per_atom": 39, "magnetic_order": "none"}, "notes_on_the_results": {"notes": ["The free electrons' plasma energy is 3.43 eV (3.3 across c and 3.7 along c). The plasmon is given for light polarised along c, where the crystal conducts best. That polarisation's ε₁ first rises through zero at 0.72 eV, but with an ε₂ of 20 that is too damped to count as a plasmon. The lowest zero that is sharp, or has little loss, is the plasmon at 7.85 eV. By axis, the lowest plasmons are: 7.51 eV (a zero at 0.64 eV is too damped) across c and 7.85 eV (a zero at 0.72 eV is too damped) along c.", "Up to 8 eV, the mean ε₂ of the transitions between bands has local peaks of 32 at 1.1 eV and 16 at 2.5 eV. For light polarised along c, the ε₂ of the transitions between bands is already over 1 at 0.3 eV, the lowest energy that is looked at, so no onset is given. A clear window, in which it stays under 1 just above the plasmon, is looked for only where the plasmon lies under 5 eV.", "At 633 nm, by axis, ε is −1.5 + 18i across c and 6.3 + 12i along c. Depending on the polarisation, it reflects 54% across c and 40% along c, a contrast of 14 points.", "The absorption of a small sphere of it in water has no strong, clear peak between 0.5 and 5 eV, but rises to 84 μm² per μm³ by 5 eV. The sphere's plasmon needs ε₁ near −3.5 and a small ε₂.", "From 2.70 eV to 3.29 eV, ε₁ is negative for one polarisation and positive for another, and that is the widest of several such stretches. But to count as hyperbolic it has to be larger in size than ε₂ in both, and no such range is 0.05 eV wide. Within that stretch it comes nearest at 2.89 eV, where ε is −1.4 + 13i across c and 1.8 + 16i along c."]}, "run_times": {"this_property": ["r²SCAN single point with independent-particle optics (6 atoms, 8×8×8 k-mesh, 111 bands, k·p interpolation between the k-points): 82 s on 4 vCPUs (AMD EPYC)."]}}